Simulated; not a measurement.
{"formula": "C20H18S2", "space_group": "Cmc2_1", "property": "effective masses", "method": {"name": "r²SCAN+rVV10 without spin–orbit coupling or phonons, as the bare bands' conductivity masses, averaged over each edge's carriers at 300 K", "program": "The DFT code and BoltzTraP2 26.3.1"}, "notes": ["A carrier's mass is the harmonic mean over directions.", "The distance to the next band is the least at one k-point, among the states within 0.1 eV of the edge.", "Coordinates of k are in the reciprocal axes of the conventional cell.", "The remaining notes are on the crystal's structure and ground state.", "In a crystal of molecules, the gap in r²SCAN+rVV10 was typically 35 to 45% narrower than by G₀W₀ in our tests."], "values": {"electron_mass_mₑ": 3.8, "electron_masses_by_direction_mₑ": {"along c": 3.0, "along b": 3.6, "along a": 5.5}, "electron_density_of_states_mass_mₑ": 4.6, "effective_density_of_conduction_states_at_300_K_per_cm3": 2.5e+20, "conduction_bottom_at": "Γ", "distance_to_the_next_conduction_band_eV": 0.0, "hole_mass_mₑ": 7.6, "hole_masses_by_direction_mₑ": {"along c": 3.1, "along a": 30, "along b": 30}, "hole_density_of_states_mass_mₑ": 6.9, "effective_density_of_valence_states_at_300_K_per_cm3": 4.5e+20, "valence_top_at": "zone-boundary point k = (1, 0, 0)", "distance_to_the_next_valence_band_eV": 0.0}, "structure": {"cell": {"a": 31.574, "b": 7.394, "c": 6.751}, "sites": [["C", "4a", 0, 0.1332, 0], ["C", "4a", 0, 0.3296, 0.3521], ["C", "8b", 0.038, 0.281, 0.2634], ["C", "8b", 0.0383, 0.1822, 0.0874], ["C", "8b", 0.0796, 0.1356, 0.9894], ["C", "8b", 0.1368, 0.252, 0.6945], ["C", "8b", 0.1509, 0.3692, 0.5449], ["C", "8b", 0.1646, 0.1228, 0.7716], ["C", "8b", 0.1923, 0.359, 0.4763], ["C", "8b", 0.206, 0.1143, 0.7011], ["C", "8b", 0.2202, 0.2324, 0.5556], ["H", "4a", 0, 0.0578, 0.862], ["H", "4a", 0, 0.4055, 0.4897], ["H", "8b", 0.0678, 0.3209, 0.3307], ["H", "8b", 0.0803, -0.0058, 0.943], ["H", "8b", 0.1063, 0.1622, 0.0883], ["H", "8b", 0.1294, 0.4697, 0.4843], ["H", "8b", 0.1546, 0.0287, 0.8854], ["H", "8b", 0.2024, 0.4513, 0.3606], ["H", "8b", 0.2271, 0.0125, 0.7612], ["H", "8b", 0.2527, 0.2255, 0.5037], ["S", "8b", 0.0842, 0.2813, 0.773]], "relaxed_in": "r²SCAN+rVV10", "starting_structure": "a measured one from the Crystallography Open Database"}, "ground_state": {"method": "r²SCAN+rVV10", "program": "dft", "energy_above_hull_meV_per_atom": 143, "magnetic_order": "none"}, "notes_on_the_results": {"notes": ["The remaining notes are on the crystal's structure and ground state.", "Its volume ends 5% smaller than in the measured structure from which it began. The calculation leaves out thermal and zero-point expansion."], "on_the_method": {"known_error": "We have no test on crystals of molecules or on bands as narrow as its electrons' and holes', whose masses depend strongly on the functional, and whose real carriers often hop as small polarons."}}, "run_times": {"this_property": ["r²SCAN+rVV10 single point with band energies, 5 runs (80 atoms, 12 k-points): from 34 s (bands at 19 k-points) to 4.3 min (bands at 320 k-points) on 16 vCPUs, summing to 11 min.", "BoltzTraP2, band interpolation and Boltzmann transport (80 atoms, 12 bands, 234 irreducible k-points): 3 s on 4 vCPUs (AMD EPYC).", "Together these used 2.8 vCPU-hours."]}}